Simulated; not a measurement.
{"formula": "Nb2PtBe2", "space_group": "P4/mbm", "property": "plasma frequency and Fermi velocity", "method": {"name": "r²SCAN", "program": "The DFT code and BoltzTraP2 26.3.1", "known_error": "In our tests on 28 metals, its plasma frequencies missed the measured ones by 13% in the median and were mostly too high, most of all in the magnets Fe and FeSn, at 1.7 and 2.6 times the measured."}, "notes": ["BoltzTraP2 interpolated the bands from 972 irreducible k-points. The sums over the Fermi surface are at 300 K, without spin–orbit coupling. The plasma frequency is Drude's, unscreened. All electrons are taken to have one mean free path λ, which isn't calculated. Correlations that make electrons heavier are left out."], "structure": {"cell": {"a": 6.024, "c": 3.681}, "sites": [["Nb", "4g", 0.1704, 0.6704, 0], ["Pt", "2b", 0, 0, 0.5], ["Be", "4h", 0.3719, 0.8719, 0.5]], "relaxed_in": "r²SCAN", "starting_structure": "a calculated one from the Open Quantum Materials Database"}, "values": {"plasma_frequency_eV": 2.92, "rms_fermi_velocity_1e5_m_per_s": 3.09, "resistivity_times_mean_free_path_1e-16_ohm_m2": 21.0, "lowest_plasma_frequency_eV": 2.56, "highest_plasma_frequency_eV": 3.54, "resistivity_times_mean_free_path_along_best_axis_1e-16_ohm_m2": 15.2, "resistivity_times_mean_free_path_along_worst_axis_1e-16_ohm_m2": 25.9}, "ground_state": {"method": "r²SCAN", "program": "dft", "energy_above_hull_meV_per_atom": 0, "magnetic_order": "none"}, "notes_on_the_results": {"notes": ["The plasma frequency is 2.56 eV in the ab plane and 3.54 along c, with a root mean square of 2.92. On their own k-mesh, these sums have 0.46 states per eV and atom at the Fermi level.", "The resistivity times λ is 25.9 × 10⁻¹⁶ Ω m² in the ab plane and 15.2 along c, with a harmonic mean of 21.0."]}, "run_times": {"this_property": ["r²SCAN single point with band energies (10 atoms, 350 k-points, bands at 69 k-points): 14 s on 4 vCPUs (Intel Xeon).", "r²SCAN single point with band energies, 6 runs (10 atoms, 350 k-points): from 8 s (bands at 165 k-points) to 17 s (bands at 320 k-points) on 16 vCPUs (Intel Xeon), summing to 73 s.", "BoltzTraP2, band interpolation and Boltzmann transport, 4 runs (10 atoms): from 5 s (6 bands, 69 irreducible k-points) to 12 s (7 bands, 972 irreducible k-points) on 4 vCPUs (AMD EPYC), summing to 30 s.", "Together these used 22 vCPU-minutes."]}}